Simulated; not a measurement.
{"formula": "Ra3SrZn2W2O12", "space_group": "R3m", "property": "relaxed structure and formation energy", "method": {"name": "r²SCAN", "program": "dft", "known_error": "On oxides and halides in our tests, it missed measured formation enthalpies by 0.07 eV per atom and volumes by 1% on average."}, "notes": ["A learned potential took the relaxation's first steps, and DFT finished it. No distortion of lower symmetry was looked for, except any that an order of spins or orbitals brings, so the crystal may be unstable against one.", "The values with spin–orbit coupling rest on a further run, with no atom moved. All the others leave it out.", "The hull is built from a list of measured and predicted phases of these elements, in the same method. Most of those were relaxed by a learned potential and then loosely by DFT, which in a few left the potential's cell as it was.", "In our tests the cohesive energies of 22 transition metals missed by 0.4 eV per atom on average, and a compound carries its elements' errors in proportion.", "A label such as Ra1 counts that element's sites, in the structure's order.", "Our list of phases has no other structure of this formula, so none was compared.", "Nearly all the compounds of Ra from which the hull is built are copies of like elements' compounds, so a missing competing phase is likelier than usual.", "Radium has no stable isotope, so this crystal is radioactive.", "In a wide-gap oxide of Ti, V, Nb, Ta, Mo or W, the gap in r²SCAN is typically 0 to 15% below the measured edge of absorption, by our tests."], "caution": "Some of these results are doubtful; see the notes after them.", "structure": {"cell": {"a": 5.784, "c": 28.283}, "sites": [["Ra", "3a", 0, 0, 0], ["Ra", "3a", 0, 0, 0.2499], ["Ra", "3a", 0, 0, 0.4997], ["Sr", "3a", 0, 0, 0.7496], ["Zn", "3a", 0, 0, 0.3754], ["Zn", "3a", 0, 0, 0.8739], ["W", "3a", 0, 0, 0.1236], ["W", "3a", 0, 0, 0.6263], ["O", "9b", 0.1571, 0.8429, 0.5864], ["O", "9b", 0.1578, 0.8422, 0.0849], ["O", "9b", 0.174, 0.826, 0.8293], ["O", "9b", 0.1775, 0.8225, 0.333]], "relaxed_in": "r²SCAN", "before_relaxation": {"source": "a guess, made by putting other elements into another crystal's structure, with its cell estimated from like compounds, by learned potentials and a fit to DFT's volumes", "space_group": "R3m", "cell": {"a": 5.81, "c": 28.421}, "sites": [["Ra", "3a", 0, 0, 0], ["Ra", "3a", 0, 0, 0.2496], ["Ra", "3a", 0, 0, 0.4994], ["Sr", "3a", 0, 0, 0.7491], ["Zn", "3a", 0, 0, 0.3754], ["Zn", "3a", 0, 0, 0.8735], ["W", "3a", 0, 0, 0.1232], ["W", "3a", 0, 0, 0.6266], ["O", "9b", 0.1566, 0.8434, 0.5866], ["O", "9b", 0.1576, 0.8424, 0.0848], ["O", "9b", 0.1746, 0.8254, 0.8292], ["O", "9b", 0.1777, 0.8223, 0.3331]]}}, "values": {"formation_energy_eV_per_atom": -2.62, "energy_above_hull_meV_per_atom": 31, "cohesive_energy_eV_per_atom": 5.58, "band_gap_eV": 3.42, "density_g_per_cm3": 8.85, "volume_Å3_per_atom": 13.66, "magnetic_order": "none", "formation_energy_with_spin_orbit_eV_per_atom": -2.614, "band_gap_with_spin_orbit_eV": 3.33, "dimensions_of_bonding": 3, "is_polar": true, "nearest_neighbours_Å": {"W–O": 1.92, "Zn–O": 2.14, "Sr–O": 2.83, "Ra–O": 2.87}, "neighbours": {"Ra1 and Ra3": "12 O at 2.87 to 2.91 Å [RaO₁₂ cuboctahedron]", "Ra2": "12 O (6 at 2.90, 3 at 2.94 and 3 at 2.95 Å) [RaO₁₂ cuboctahedron]", "Sr": "12 O (3 at 2.83, 3 at 2.85 and 6 at 2.89 Å) [SrO₁₂ cuboctahedron]", "Zn1": "6 O (3 at 2.14 and 3 at 2.15 Å) [ZnO₆ octahedron]", "Zn2": "6 O (3 at 2.15 and 3 at 2.19 Å) [ZnO₆ octahedron]", "W1 and W2": "6 O at 1.92 to 1.94 Å [WO₆ octahedron]", "O1": "1 W at 1.94 Å, 1 Zn at 2.19 Å (W–O–Zn 179°) and 4 Ra (1 at 2.87, 2 at 2.90 and 1 at 2.91 Å)", "O2": "1 W at 1.92 Å, 1 Zn at 2.14 Å (W–O–Zn 180°), 2 Ra at 2.87 and 2.90 Å and 2 Sr at 2.89 Å", "O3 and O4": "1 W at 1.93 to 1.94 Å, 1 Zn at 2.15 Å (W–O–Zn 178 to 179°), 1 Sr at 2.83 to 2.85 Å and 3 Ra at 2.89 to 2.95 Å"}, "shortest_distances_of_other_pairs_Å": {"Sr–W": 3.49, "Ra–W": 3.5, "Sr–Zn": 3.51, "Ra–Zn": 3.52}, "lowest_mixture_of_other_formulas": [{"formula": "Ra3W2O9", "space_group": "R-3c", "share_of_atoms": 0.42, "formation_energy_eV_per_atom": -2.864, "structure_is_by_analogy": true}, {"formula": "Ra2SrWO6", "space_group": "C2/m", "share_of_atoms": 0.3, "formation_energy_eV_per_atom": -2.943, "structure_is_by_analogy": true}, {"formula": "ZnO", "space_group": "P6_3mc", "share_of_atoms": 0.18, "formation_energy_eV_per_atom": -1.636, "structure_is_from": "the Materials Project"}, {"formula": "Sr2ZnWO6", "space_group": "P2_1/c", "share_of_atoms": 0.1, "formation_energy_eV_per_atom": -2.708, "structure_is_from": "the Materials Project"}], "energy_above_that_mixture_meV_per_atom": 31}, "notes_on_the_results": {"notes": ["Through their 12 O, Ra1 and Ra3 each share faces with 3 Ra, 3 Sr, 4 Zn and 4 W, and corners with 12 Ra. Through its 12 O, Ra2 shares faces with 6 Ra, 4 Zn and 4 W, and corners with 6 Ra and 6 Sr. Through its 12 O, Sr shares faces with 6 Ra, 4 Zn and 4 W, and corners with 6 Ra and 6 Sr. Through its 6 O, Zn1 shares faces with 5 Ra and 3 Sr, and corners with 6 W. Through its 6 O, Zn2 shares faces with 7 Ra and 1 Sr, and corners with 6 W. Through its 6 O, W1 shares faces with 5 Ra and 3 Sr, and corners with 6 Zn. Through its 6 O, W2 shares faces with 7 Ra and 1 Sr, and corners with 6 Zn.", "The formation energy is relative to bcc Ra, fcc Sr (ferromagnetic in r²SCAN, unlike the real metal; the moments lower that metal by about 8 meV per Sr atom), hcp Zn, bcc W and O₂ molecules.", "The relaxed crystal is itself among the listed phases, one built by analogy with a form of Ba₃SrZn₂W₂O₁₂.", "No moments survive from a start with parallel spins.", "Whether the band gap is direct is left open, since the calculated cell is nearly 2 copies of a smaller one, whose bands it folds together."]}, "run_times": {"relaxation_and_ground_state": ["The learned potential PET-MAD, first guess at the structure, which DFT may not use (20 atoms): 17 s on 4 vCPUs (AMD EPYC).", "r²SCAN single point, 3 runs (20 atoms): from 30 s (25 k-points) to 1.7 min (196 k-points) on 4 vCPUs (Intel Xeon), summing to 3.4 min.", "r²SCAN relaxation (20 atoms, 32 k-points, 7 steps): 3.0 min on 4 vCPUs (Intel Xeon).", "r²SCAN single point with band energies, 2 runs (20 atoms, 32 k-points): 18 s (bands at 41 k-points) and 20 s (bands at 46 k-points) on 16 vCPUs (Intel Xeon).", "r²SCAN single point with band energies (20 atoms, 32 k-points, bands at 26 k-points): 90 s on 4 vCPUs (Intel Xeon).", "r²SCAN+SOC single point with band energies (20 atoms, 25 k-points, bands at 10 k-points): 68 s on 16 vCPUs (Intel Xeon).", "Together these used 61 vCPU-minutes."]}}